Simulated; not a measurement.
{"formula": "C17H13NO4Ti", "space_group": "P2_1", "property": "electric field gradients and quadrupole couplings", "method": {"name": "r²SCAN+rVV10", "program": "dft", "known_error": "In our tests on 74 crystals, 83 quadrupole couplings of various elements lay typically 10% from the measured ones, and within 25% four times in five, though small ones can be far off."}, "notes": ["The gradients are for atoms at rest. Vzz is the tensor's principal value of largest size. A coupling is the size of eQVzz/h, for the isotope's tabulated quadrupole moment Q (Stone, IAEA, INDC(NDS)-0833, 2021). A site's number counts its element's sites in the structure's order.", "Our tests had no ²H, and no ¹⁴N in a molecule. Where water or a CH₃, NH₃ or NH₄ group turns, a measured coupling is an average, and can be far smaller.", "The remaining notes are on the crystal's structure and ground state.", "In a crystal of molecules, the gap in r²SCAN+rVV10 was typically 35 to 45% narrower than by G₀W₀ in our tests."], "caution": "Some of these results are doubtful; see the notes after them.", "values": {"sites": {"N": {"Vzz_1e21_V_per_m2": -5.87, "asymmetry": 0.23, "Vzz_axis": "at 60° to its shortest bond (to C)", "isotope": "14N", "quadrupole_coupling_size_MHz": 2.9, "highest_NQR_line_MHz": 2.34}, "H1": {"Vzz_1e21_V_per_m2": 2.91, "asymmetry": 0.03, "isotope": "2H", "quadrupole_coupling_size_MHz": 0.201, "highest_NQR_line_MHz": 0.153}, "H2": {"Vzz_1e21_V_per_m2": 2.88, "asymmetry": 0.02, "isotope": "2H", "quadrupole_coupling_size_MHz": 0.199, "highest_NQR_line_MHz": 0.151}, "H3": {"Vzz_1e21_V_per_m2": 2.83, "asymmetry": 0.06, "isotope": "2H", "quadrupole_coupling_size_MHz": 0.196, "highest_NQR_line_MHz": 0.15}, "H4": {"Vzz_1e21_V_per_m2": 2.85, "asymmetry": 0.01, "isotope": "2H", "quadrupole_coupling_size_MHz": 0.197, "highest_NQR_line_MHz": 0.148}, "H5": {"Vzz_1e21_V_per_m2": 2.94, "asymmetry": 0.04, "isotope": "2H", "quadrupole_coupling_size_MHz": 0.203, "highest_NQR_line_MHz": 0.154}, "H6": {"Vzz_1e21_V_per_m2": 2.95, "asymmetry": 0.0, "isotope": "2H", "quadrupole_coupling_size_MHz": 0.204, "highest_NQR_line_MHz": 0.153}, "H7": {"Vzz_1e21_V_per_m2": 2.99, "asymmetry": 0.04, "isotope": "2H", "quadrupole_coupling_size_MHz": 0.207, "highest_NQR_line_MHz": 0.157}, "H8": {"Vzz_1e21_V_per_m2": 2.99, "asymmetry": 0.05, "isotope": "2H", "quadrupole_coupling_size_MHz": 0.206, "highest_NQR_line_MHz": 0.157}, "H9": {"Vzz_1e21_V_per_m2": 2.96, "asymmetry": 0.04, "isotope": "2H", "quadrupole_coupling_size_MHz": 0.205, "highest_NQR_line_MHz": 0.156}, "H10": {"Vzz_1e21_V_per_m2": 2.93, "asymmetry": 0.04, "isotope": "2H", "quadrupole_coupling_size_MHz": 0.203, "highest_NQR_line_MHz": 0.154}, "H11": {"Vzz_1e21_V_per_m2": 2.79, "asymmetry": 0.05, "isotope": "2H", "quadrupole_coupling_size_MHz": 0.193, "highest_NQR_line_MHz": 0.147}, "H12": {"Vzz_1e21_V_per_m2": 2.89, "asymmetry": 0.05, "isotope": "2H", "quadrupole_coupling_size_MHz": 0.2, "highest_NQR_line_MHz": 0.152}, "H13": {"Vzz_1e21_V_per_m2": 2.89, "asymmetry": 0.04, "isotope": "2H", "quadrupole_coupling_size_MHz": 0.199, "highest_NQR_line_MHz": 0.152}, "Ti": {"Vzz_1e21_V_per_m2": 2.26, "asymmetry": 0.32, "isotope": "49Ti", "quadrupole_coupling_size_MHz": 13.5, "highest_NQR_line_MHz": 2.86}, "C1": {"Vzz_1e21_V_per_m2": 3.61, "asymmetry": 0.17}, "C2": {"Vzz_1e21_V_per_m2": 3.34, "asymmetry": 0.1}, "C3": {"Vzz_1e21_V_per_m2": 4.21, "asymmetry": 0.09}, "C4": {"Vzz_1e21_V_per_m2": 2.55, "asymmetry": 0.94}, "C5": {"Vzz_1e21_V_per_m2": 2.58, "asymmetry": 0.95}, "C6": {"Vzz_1e21_V_per_m2": 2.35, "asymmetry": 0.32}, "C7": {"Vzz_1e21_V_per_m2": 3.14, "asymmetry": 0.53}, "C8": {"Vzz_1e21_V_per_m2": 3.16, "asymmetry": 0.48}, "C9": {"Vzz_1e21_V_per_m2": 2.98, "asymmetry": 0.15}, "C10": {"Vzz_1e21_V_per_m2": 3.23, "asymmetry": 0.24}, "C11": {"Vzz_1e21_V_per_m2": 2.85, "asymmetry": 0.19}, "C12": {"Vzz_1e21_V_per_m2": 2.37, "asymmetry": 0.17}, "C13": {"Vzz_1e21_V_per_m2": 2.34, "asymmetry": 0.33}, "C14": {"Vzz_1e21_V_per_m2": 2.53, "asymmetry": 0.12}, "C15": {"Vzz_1e21_V_per_m2": 2.66, "asymmetry": 0.2}, "C16": {"Vzz_1e21_V_per_m2": 2.25, "asymmetry": 0.37}, "C17": {"Vzz_1e21_V_per_m2": 2.82, "asymmetry": 0.37}, "O1": {"Vzz_1e21_V_per_m2": -14.0, "asymmetry": 0.2, "isotope": "17O", "quadrupole_coupling_size_MHz": 8.67, "highest_NQR_line_MHz": 2.58}, "O2": {"Vzz_1e21_V_per_m2": -13.7, "asymmetry": 0.25, "isotope": "17O", "quadrupole_coupling_size_MHz": 8.5, "highest_NQR_line_MHz": 2.52}, "O3": {"Vzz_1e21_V_per_m2": 10.7, "asymmetry": 0.65, "isotope": "17O", "quadrupole_coupling_size_MHz": 6.61, "highest_NQR_line_MHz": 1.85}, "O4": {"Vzz_1e21_V_per_m2": 10.8, "asymmetry": 0.6, "isotope": "17O", "quadrupole_coupling_size_MHz": 6.69, "highest_NQR_line_MHz": 1.89}}}, "structure": {"cell": {"a": 7.898, "b": 7.633, "c": 11.34, "beta": 97.13}, "sites": [["N", "2a", 0.208, 0.0015, 0.2457], ["H", "2a", 0.0166, 0.7675, 0.9488], ["H", "2a", 0.0354, 0.7008, 0.5735], ["H", "2a", 0.061, 0.6481, 0.1631], ["H", "2a", 0.1406, 0.8531, 0.7634], ["H", "2a", 0.1873, 0.5708, 0.3872], ["H", "2a", 0.2196, 0.1555, 0.7121], ["H", "2a", 0.3112, 0.5987, 0.0264], ["H", "2a", 0.3161, 0.3202, 0.5247], ["H", "2a", 0.3072, 0.3538, 0.9043], ["H", "2a", 0.443, 0.6546, 0.8318], ["H", "2a", 0.4115, -0.0084, 0.8382], ["H", "2a", 0.4455, 0.6338, 0.5966], ["H", "2a", 0.4838, 0.9766, 0.611], ["Ti", "2a", 0.4159, 0.8121, 0.2535], ["C", "2a", 0.0143, 0.1684, 0.3447], ["C", "2a", 0.0239, 0.2057, 0.1358], ["C", "2a", 0.0443, 0.752, 0.7613], ["C", "2a", 0.1501, 0.0789, 0.1431], ["C", "2a", 0.1415, 0.0437, 0.3444], ["C", "2a", 0.1897, 0.6056, 0.1933], ["C", "2a", 0.2227, 0.9467, 0.4507], ["C", "2a", 0.237, 0.0142, 0.042], ["C", "2a", 0.2556, 0.5611, 0.3107], ["C", "2a", 0.2766, 0.2838, 0.7135], ["C", "2a", 0.32, 0.5739, 0.1204], ["C", "2a", 0.326, 0.3715, 0.614], ["C", "2a", 0.3216, 0.3901, 0.8142], ["C", "2a", 0.3933, 0.5473, 0.7757], ["C", "2a", 0.3964, 0.5359, 0.6524], ["C", "2a", 0.4283, 0.5132, 0.3123], ["C", "2a", 0.4674, 0.5192, 0.1929], ["O", "2a", 0.1749, 0.9654, 0.5492], ["O", "2a", 0.1945, 0.0658, 0.9396], ["O", "2a", 0.3548, 0.9022, 0.0743], ["O", "2a", 0.3456, 0.847, 0.427]], "relaxed_in": "r²SCAN+rVV10", "starting_structure": "a measured one from the Crystallography Open Database"}, "ground_state": {"method": "r²SCAN+rVV10", "program": "dft", "energy_above_hull_meV_per_atom": 254, "magnetic_order": "none"}, "notes_on_the_results": {"notes": ["By Löwdin's projections, N's p orbital along the axis of Vzz holds 1.49 electrons, and the two across it 1.21 each on average. These counts move charge from anions to cations, so they compare only between sites with like neighbours, and to about 0.03 electron. In our tests such counts followed large changes of a gradient, but not always those of about 10%.", "Where the asymmetry is near 1, Vzz's sign and axis say little."]}, "run_times": {"this_property": ["r²SCAN+rVV10 single point with electric field gradients (72 atoms, 60 k-points): 20 s on 16 vCPUs (AMD EPYC).", "r²SCAN+rVV10 single point (72 atoms, 60 k-points): 75 s on 16 vCPUs (Intel Xeon).", "Together these used 25 vCPU-minutes."]}}